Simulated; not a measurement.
{"formula": "Ba3Rh2Sn3", "space_group": "Cmcm", "property": "orbital make-up of the electronic states", "method": {"name": "r²SCAN, with Löwdin's projections of the states", "program": "our DFT code", "known_error": "In our tests on 61 crystals, our DFT code and VASP agreed within 0.05 eV on a centre and 1 point on a share nine times in ten, but another choice of orbitals often changes a share by 10 to 60% of itself, and typically moves a centre by 0.1 eV, or by 0.3 for an early metal's d and 0.7 for a metal's p."}, "notes": ["Our DFT code projects the states on free atoms' orbitals, made orthogonal by Löwdin's method, and our own script averages over energy, so counts and shares are approximate.", "A shell's centre is the mean energy of the middle 80% of its filled states, over all its element's atoms, and its marks are the means around their 10% and 90% points. Its count includes its share of the bonds, so a formally empty shell has one too.", "Energies are from the Fermi level, and states are counted down to −12 eV, or −17 for Ba 5p, Sn 5s and Sn 5p. A shell may have gaps between its marks, so its centre is a mean and needn't be a level. Weight in a distant band can pull a mark far out, and the centre too.", "Densities of states are of both spins, and are converged to about 5%, except beside narrow peaks and in dips. Those at the Fermi level are averaged over about 0.1 eV, so beside a steep edge they take in its tail.", "The rest of the states lies in shells that aren't named, such as most elements' outer s, or in no orbital, as between the atoms. Most metals' empty p shells aren't projected on, so their neighbours' counts and shares take in part of that weight.", "The empty d shell of Ba is projected on for the shares, and not for the counts.", "The d shell of Ba is wide enough to take in part of the neighbours' states, so its weight at the Fermi level can be too high.", "These states are calculated without spin–orbit coupling, which would split Ba 5p and Sn 5p."], "values": {"filled_shells": {"Ba 5p": {"electrons_per_atom": 6.0, "centre_eV": -13.81, "lower_mark_eV": -14.2, "upper_mark_eV": -13.5}, "Rh 4d": {"electrons_per_atom": 8.6, "centre_eV": -1.95, "lower_mark_eV": -3.1, "upper_mark_eV": -0.8}, "Sn 5s": {"electrons_per_atom": 1.6, "centre_eV": -7.18, "lower_mark_eV": -8.6, "upper_mark_eV": -4.2}, "Sn 5p": {"electrons_per_atom": 3.2, "centre_eV": -2.03, "lower_mark_eV": -4.9, "upper_mark_eV": -0.3}}, "states_at_the_fermi_level_per_eV_per_atom": 0.67, "mean_states_per_eV_per_atom_in_ranges_from_the_fermi_level": {"−1.5 to 0 eV": 0.8, "−0.3 to 0 eV": 0.81, "0 to 0.3 eV": 0.6, "0 to 1.5 eV": 0.64}, "shares_at_the_fermi_level_percent": {"Sn 5p": 39, "Ba 5d": 27, "Rh 4d": 25, "Sn 5s": 2, "the rest": 7}, "states_at_the_fermi_level_per_eV_per_atom_of_its_element": {"Ba 5d": 0.48, "Rh 4d": 0.67, "Sn 5s": 0.034, "Sn 5p": 0.7}}, "structure": {"cell": {"a": 4.639, "b": 12.428, "c": 16.766}, "sites": [["Ba", "4c", 0, 0.1474, 0.25], ["Ba", "8f", 0, 0.4461, 0.1053], ["Rh", "8f", 0, 0.2645, 0.6079], ["Sn", "4c", 0, 0.8469, 0.25], ["Sn", "8f", 0, 0.1746, 0.0388]], "relaxed_in": "r²SCAN", "starting_structure": "a calculated one from the Alexandria database"}, "ground_state": {"method": "r²SCAN", "program": "our DFT code", "energy_above_hull_meV_per_atom": 78, "magnetic_order": "none"}, "notes_on_the_results": {"notes": ["Within 1.5 eV of the Fermi level the density of states, per eV and atom and averaged over about 0.1 eV, is highest (1.12) at the lower end of that range. Within 1.5 eV of the Fermi level it is lowest (0.45) at +0.95 eV."]}, "run_times": {"this_property": ["Our DFT code, r²SCAN single point with density of states, 2 runs (16 atoms, 192 k-points, 900-point k-mesh for the density of states): 62 to 75 s each on 16 vCPUs (AMD EPYC).", "Of these, the runs added for the analysis of the shells (methods run: r²SCAN) used 17 vCPU-minutes.", "Of these, the runs added for the analysis of the Fermi level (methods run: r²SCAN) used 20 vCPU-minutes.", "A calculation may also rest on runs that weren't added for it."]}}